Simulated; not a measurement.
{"title": "A matched pair for the selective deposition of Ru: RuCp₂, with no inhibitor, on Ru(0001) and on HfO₂", "precursor": "RuCp₂ [bis(cyclopentadienyl)ruthenium]", "co-reactant": "H₂ [hydrogen]", "series": ["Selective deposition: each precursor, with no inhibitor, on two surfaces. The first is bare Ru(0001), and the second is amorphous HfO₂ with 6.7 OH per nm²", "Selective deposition: RuCp₂ [bis(cyclopentadienyl)ruthenium], with no inhibitor, on two surfaces. The first is bare Ru(0001), and the second is each member in turn"], "method": "Plane-wave PAW DFT, on periodic slabs. Learned potentials quenched any glass and proposed the poses and paths, and r²SCAN+rVV10 refined the lowest, so it gives the structures, bond lengths and charges. The other functionals' energies are single points on those structures, with hybrids only where the slab has a gap. A lower pose or path may exist, and only a few sorts of first reaction were searched.", "known_errors": "Such calculations failed our test of whether they predict a measured selectivity. A kinetic rule, which we fixed beforehand, turned their energies into a call of growth on one surface, on the other, or with no selectivity. It was right for 22 of 50 published cases (44%), where always saying “no selectivity” is right for 25. Of the 25 selective cases it got 6 and had 3 backwards, and it called 9 of the other 25 selective. Where all the functionals agreed it was right for 19 of 38. On 24 further cases it got 11, as does that same guess. This tests the slabs, the energies and that rule together, and says nothing of any one energy's accuracy. The simpler comparisons of rates that are given here weren't tested themselves, and neither they nor the methods' agreement should be read as a forecast of whether or where a film grows. Each surface is one small, ideal patch, which is taken to stay as it is. A rate is that of the most reactive site that was found, however scarce, so a face with few such sites can seem as reactive as one with many. Steps, grain boundaries, dirt, later reactions, the precursor's decomposition in the gas and the growth of nuclei are left out, so a ratio of first steps' rates isn't a film's selectivity. This method's transition states missed our check against measurements: r²SCAN+rVV10 put 18 of 19, mostly of small molecules on silicon and metals, lower against the gas than experiments do, and was off by 0.38 eV on average (76% of their mean size, or 3.7 decades in a rate at 250 °C), and rev-vdW-DF2 by 0.30 eV (59%). A second check judged r²SCAN+rVV10's mean errors by pass marks that we fixed beforehand. Its measurements are mostly of small molecules, and its desorptions mostly of weakly bound ones, near 200 K. The 55 free-energy barriers to desorption from metals were 22% off, mostly too high, which passes, but is no better than guessing one value for all (rev-vdW-DF2 was 30% off, mostly too low, and misses). Without Au and Ag r²SCAN+rVV10's error is 32%, which would miss. The 31 on bare oxides and graphite were 18% off, which passes (rev-vdW-DF2 was 29% off, and misses). The 20 prefactors of desorption were 1.5 decades off, mostly too high, which only just passes, but is no better than guessing one value for all. The 16 free-energy barriers to a first reaction on metals were 26% off, mostly too low, which misses (rev-vdW-DF2 was 26% off, mostly too low, and misses). The 14 free-energy barriers to a layer's decomposition on metals were 51% off, mostly too high, which misses, and is no better than guessing one value for all (rev-vdW-DF2 was 50% off, and misses). The worst was four times too high, in a perfect layer that left its fragments no free site, and 3 more layers gave no value. The 10 chances that a precursor reacts at a collision were 4.2 decades off, too high in 8, which misses, and is no better than guessing one value for all (rev-vdW-DF2 was 4.0 decades off, too high in 8, and misses). About half of those references are our estimates from the dose that saturates a face, whereas the calculation is for its best site. The 12 chances that H₂ or CH₄ reacts at a collision with a metal were 1.6 decades off, too high in 12, which passes (rev-vdW-DF2 was 1.0 decades off, too high in 10, and passes). The 43 full layers' densities were 27% off, which misses. On metals the outcome was right for 42 of 43 molecules that react on heating, and 18 of 27 that leave whole, which misses. Another 5 of its slowest cases hadn't ended. No rate was checked for a precursor of Mo, Ru or Hf, on a native oxide, or for any precursor on a layer.", "definitions": "Energies are electronic ones, in eV, with no zero-point term. A binding energy, a top and a reaction energy count from the surface and the molecule apart, and are negative where they lie lower. A reaction's top is its highest saddle, or what stands in for one, and its products may lie higher still. Its barrier is that top above the whole molecule's bound state, as it's given. No barrier was searched between that state and the gas or a path's start, so the desorption barrier is taken as the binding's size. A reaction's values are those of the site where its path was followed, and its product may lie lower at another. A table of the fastest reaction's rates takes each method's own fastest at each temperature. A star marks what is bound to the surface, and ·H a molecule or ligand that has taken up a hydrogen.", "rates": {"about": "Rates are by transition-state theory, from each named method's energies on r²SCAN+rVV10's structures, with a value for each temperature. The spread is the range of the methods' logarithms. rev-vdW-DF2 and optB88-vdW are close kin, so their agreement shows little. Gases are ideal, with their translation, rigid rotation, symmetry number and spin. Calculated vibrations are r²SCAN+rVV10's harmonic ones, of the whole molecule and of the surface's light atoms that it engages. A small imaginary one counts as real, and any under 50 cm⁻¹ is raised to that. Estimated vibrations come from a rule of ours, which turns a gas's rigid motions into soft vibrations and is fitted to calculated ones, so their prefactors are only typical ones. On 919 calculated states, most of them outside that fit, it misses the free energy's thermal part by 12% on average (about 13-fold in a rate at 280 °C), and by far more with bulky ligands, so it's shifted to match a like calculated state where there is one. Every site is taken to cover 0.2 nm², to match the calculated one, to ignore its neighbours and to trap each molecule that strikes it while it's empty. Desorption follows from that by detailed balance. “At once” marks a constant over kT/h, about 10¹³ s⁻¹, where this theory fails and no spread is given. A reaction's rate is how fast an unreacted site is converted for good, if that were its only reaction. A product can fall back until its by-product leaves, or until a further step uses it up, which is assumed to take a second. Only the time that a site spends unreacted is counted, so a rate can exceed that step's. An H atom that splits off an arriving molecule on a metal is assumed not to return. The rate includes the wait for a molecule, so it can't exceed the collisions, and methods that all reach that limit may still differ on the barrier. Tunnelling, other conformers and a weakly bound molecule's free gliding are left out, so the spread isn't the whole error. These are single steps on an ideal face, and not rates of growth.", "celsius": [150, 250, 350], "pressures_Pa": {"precursor": 10, "co-reactant": 100}}, "surfaces": {"Ru(0001)": {"is": "bare Ru(0001)", "work_function_eV": {"r²SCAN+rVV10": 5.15}}, "HfO₂": {"is": "amorphous HfO₂ with 6.7 OH per nm²", "note": "This is one patch of 1.2 nm² of one glass, whose sites differ from each other and from other patches'.", "slab's_band_edges_from_the_vacuum_eV": {"r²SCAN+rVV10": {"highest_filled": -5.69, "lowest_empty": -1.4}, "HSE06-D3(BJ)": {"highest_filled": -6.39, "lowest_empty": -1.07}}}}, "precursor_on_the_clean_surfaces": {"Ru(0001)": {"cell": "1.01 nm², 64 atoms before the gas, 3×3 k-points and 510 eV", "doubts": ["Some of these results are doubtful; see the notes after them."], "whole_molecule": {"held_by": "3 bonds between its Ru and the face's Ru and 6 bonds between its C and the face's Ru", "shortest_distances_Å": {"its Ru to the face's Ru": 2.47, "its C to the face's Ru": 2.13}, "its_most_stretched_bond": "Ru–C, by 111%", "bader_charge_of_the_bound_molecule_e": -0.47, "binding_energy_eV": {"r²SCAN+rVV10": -2.71, "rev-vdW-DF2": -2.33, "optB88-vdW": -2.21, "spread": "0.50 eV (18%)"}, "vibrations": "calculated"}, "fastest_reaction_by_r²SCAN+rVV10_at_250_C": {"equation": "RuCp₂ → C₁₀H₉Ru* + H*, by C–H scission", "doubts": ["Some of these results are doubtful; see the notes after them."], "sort": "scission of one of its C–H bonds", "lengths_at_its_top_Å": {"C–H, parting": 1.55}, "bader_charge_of_the_gas's_atoms_at_its_end_e": -0.76, "vibrations": "calculated", "log10_prefactor_per_second_at_250_C": 12.5, "notes_on_the_results": {"doubts": ["By r²SCAN+rVV10 at 250 °C its H could return within a second, so its rate holds only if that H is carried off."]}}, "log10_rate_of_the_fastest_reaction_per_site_per_second": {"r²SCAN+rVV10": [4.2, 4.2, 4.1], "rev-vdW-DF2": [4.2, 4.2, 4.1], "optB88-vdW": [4.2, 4.2, 4.1], "spread": [0.0, 0.0, 0.0]}, "notes_on_the_results": {"doubts": ["The bound molecule comes within 2.9 Å of its periodic image, so its energy includes that contact.", "The bound molecule has a bond far longer than in the gas (Ru–C, by 111%), so it's only loosely called whole. Its binding, and the barriers that count from it, are those of a molecule that has already opened or partly come apart."]}}, "HfO₂": {"cell": "1.19 nm², 105 atoms before the gas, 1×1 k-points and 540 eV", "whole_molecule": {"held_by": "no bond or hydrogen bond, going by distances", "shortest_distances_Å": {"its Ru to the face's H": 2.77}, "bader_charge_of_the_bound_molecule_e": 0.02, "binding_energy_eV": {"r²SCAN+rVV10": -1.08, "rev-vdW-DF2": -0.88, "optB88-vdW": -1.14, "HSE06-D3(BJ)": -1.25, "ωB97M-V": -1.16, "spread": "0.37 eV (34%)"}, "vibrations": "calculated", "desorption": {"log10_prefactor_per_second_at_250_C": 16.3, "log10_rate_constant_per_second": {"r²SCAN+rVV10": [4.8, 7.0, 8.5], "rev-vdW-DF2": [7.1, 8.9, 10.1], "optB88-vdW": [4.1, 6.5, 8.0], "HSE06-D3(BJ)": [2.8, 5.4, 7.1], "ωB97M-V": [3.8, 6.2, 7.8], "spread": [4.3, 3.5, 3.0]}}}, "fastest_reaction_by_r²SCAN+rVV10_at_250_C": {"equation": "O–H* + RuCp₂ → O–Ru(C₅H₅)* + CpH", "sort": "exchange of its C₅H₅ with the face's O–H", "lengths_at_its_top_Å": {"O–H, parting": 1.97, "H–C, forming": 1.12, "Ru–O, forming": 2.84}, "reaction_energy_with_the_by_product_in_the_gas_eV": {"r²SCAN+rVV10": 1.52, "rev-vdW-DF2": 1.59, "optB88-vdW": 1.42, "HSE06-D3(BJ)": 1.58, "ωB97M-V": 1.61, "spread": "0.19 eV (13%)"}, "the_same_with_the_product_settled_to_a_lower_form_which_the_rates_do_not_use_eV": {"r²SCAN+rVV10": 1.16, "rev-vdW-DF2": 1.25, "optB88-vdW": 0.99, "HSE06-D3(BJ)": 1.11, "ωB97M-V": 1.18, "spread": "0.26 eV (22%)"}, "desorption_barrier_of_the_by_product_eV": {"r²SCAN+rVV10": 1.24, "rev-vdW-DF2": 1.2, "optB88-vdW": 1.31, "HSE06-D3(BJ)": 1.13, "ωB97M-V": 1.03, "spread": "0.28 eV (23%)"}, "vibrations": "calculated", "log10_prefactor_per_second_at_250_C": 11.8}, "log10_rate_of_the_fastest_reaction_per_site_per_second": {"r²SCAN+rVV10": [-13.9, -11.1, -9.3], "rev-vdW-DF2": [-14.8, -11.9, -10.0], "optB88-vdW": [-12.7, -9.5, -7.8], "HSE06-D3(BJ)": [-16.6, -12.3, -10.4], "ωB97M-V": [-17.2, -13.6, -11.5], "spread": [4.5, 4.1, 3.7]}, "other_reactions": [{"equation": "RuCp₂ → Ru(C₅H₅)* + C₅H₅*", "doubts": ["Some of these results are doubtful; see the notes after them."], "notes_on_the_results": {"doubts": ["At 250 °C its product mostly falls back.", "A stretch of its way has no located saddle, and a higher one may lie there.", "One of its bonds parts where no saddle was located, so its saddle is that of another stage.", "Its saddle is very loose, or another motion's.", "On its path the molecule comes near its periodic image, so the values include that contact.", "A path with a saddle 0.34 eV lower was passed over, for its poorer product or its other stages."]}}]}}, "co_reactant_on_the_clean_surface": {"Ru(0001)": {"cell": "1.01 nm², 64 atoms before the gas, 3×3 k-points and 510 eV", "doubts": ["Some of these results are doubtful; see the notes after them."], "whole_molecule": {"held_by": "2 bonds between its H and the face's Ru", "shortest_distances_Å": {"its H to the face's Ru": 1.7}, "its_most_stretched_bond": "H–H, by 28%", "bader_charge_of_the_bound_molecule_e": -0.07, "binding_energy_eV": {"r²SCAN+rVV10": -0.68, "rev-vdW-DF2": -0.51, "optB88-vdW": -0.43, "spread": "0.25 eV (37%)"}, "vibrations": "calculated", "desorption": {"log10_prefactor_per_second_at_250_C": 14.7, "log10_rate_constant_per_second": {"r²SCAN+rVV10": [7.1, 8.5, 9.5], "rev-vdW-DF2": [9.1, 10.2, 10.9], "optB88-vdW": [10.1, 11.0, 11.6], "spread": [3.0, 2.5, 2.1]}}}, "fastest_reaction_by_r²SCAN+rVV10_at_250_C": {"equation": "H₂ → H* + H*", "doubts": ["Some of these results are doubtful; see the notes after them."], "sort": "scission of its H–H bond", "lengths_at_its_top_Å": {"H–H, parting": 1.17}, "bader_charge_of_the_gas's_atoms_at_its_end_e": -0.56, "barrier_eV": {"r²SCAN+rVV10": 0.02, "rev-vdW-DF2": 0.03, "optB88-vdW": 0.04, "spread": "0.02 eV"}, "top_eV": {"r²SCAN+rVV10": -0.66, "rev-vdW-DF2": -0.48, "optB88-vdW": -0.38, "spread": "0.28 eV (42%)"}, "reaction_energy_eV": {"r²SCAN+rVV10": -1.38, "rev-vdW-DF2": -1.17, "optB88-vdW": -1.04, "spread": "0.34 eV (25%)"}, "vibrations": "calculated", "notes_on_the_results": {"doubts": ["By r²SCAN+rVV10 at 250 °C its H could return within a second, so its rate holds only if that H is carried off."]}}, "log10_rate_of_the_fastest_reaction_per_site_per_second": {"r²SCAN+rVV10": [6.3, 6.2, 6.2], "rev-vdW-DF2": [6.3, 6.2, 6.2], "optB88-vdW": [6.3, 6.2, 6.2], "spread": [0.0, 0.0, 0.0]}, "notes_on_the_results": {"doubts": ["The bound molecule has a bond far longer than in the gas (H–H, by 28%), so it's only loosely called whole."]}}}, "co_reactant_on_what_the_precursor_leaves_at_250_C": {"HfO₂": {"the_fragment": "It's the product of O–H* + RuCp₂ → O–Ru(C₅H₅)* + CpH. The fragment is taken as given. By r²SCAN+rVV10 at 250 °C and 10 Pa it forms at 10^-11.1 s⁻¹ for each site. An atom that is called the face's may be the fragment's.", "cell": "1.19 nm², 115 atoms before the gas, 1×1 k-points and 540 eV", "whole_molecule": {"held_by": "2 bonds between its H and the face's Ru", "shortest_distances_Å": {"its H to the face's Ru": 1.72}, "its_most_stretched_bond": "H–H, by 17%", "bader_charge_of_the_bound_molecule_e": -0.04, "binding_energy_eV": {"r²SCAN+rVV10": -0.28, "rev-vdW-DF2": -0.22, "optB88-vdW": -0.19, "HSE06-D3(BJ)": -0.26, "ωB97M-V": -0.26, "spread": "0.09 eV (32%)"}, "vibrations": "calculated", "desorption": {"log10_rate_constant_per_second": {"r²SCAN+rVV10": ["at once", "at once", "at once"], "rev-vdW-DF2": ["at once", "at once", "at once"], "optB88-vdW": ["at once", "at once", "at once"], "HSE06-D3(BJ)": ["at once", "at once", "at once"], "ωB97M-V": ["at once", "at once", "at once"]}}}, "fastest_reaction_by_r²SCAN+rVV10_at_250_C": {"equation": "Ru(C₅H₅)* + H₂ → RuH(C₅H₅)* + H*, with that H on an atom that held the fragment", "doubts": ["Its top is the highest structure on the lowest way through all that DFT's search calculated, and may be no true saddle.", "Some of these results are doubtful; see the notes after them."], "sort": "scission of its H–H bond across the fragment's bond to the face", "lengths_at_its_top_Å": {"H–H, parting": 1.12, "H–O, forming": 1.19, "Ru–H, forming": 1.73}, "bader_charge_of_the_gas's_atoms_at_its_end_e": 0.19, "barrier_eV": {"r²SCAN+rVV10": 0.89, "rev-vdW-DF2": 0.88, "optB88-vdW": 0.9, "HSE06-D3(BJ)": 0.85, "ωB97M-V": 0.94, "spread": "0.09 eV (10%)"}, "top_eV": {"r²SCAN+rVV10": 0.61, "rev-vdW-DF2": 0.66, "optB88-vdW": 0.71, "HSE06-D3(BJ)": 0.58, "ωB97M-V": 0.67, "spread": "0.13 eV (21%)"}, "reaction_energy_eV": {"r²SCAN+rVV10": 0.57, "rev-vdW-DF2": 0.64, "optB88-vdW": 0.68, "HSE06-D3(BJ)": 0.51, "ωB97M-V": 0.55, "spread": "0.17 eV (30%)"}, "vibrations": "calculated", "log10_prefactor_per_second_at_250_C": 12.9, "notes_on_the_results": {"doubts": ["An approximate top stands in for its transition state, so its rate is rough. By r²SCAN+rVV10 at 250 °C its product mostly falls back, so its rate rests on the assumed further step, and would be higher if that is quicker."]}}, "log10_rate_of_the_fastest_reaction_per_site_per_second": {"r²SCAN+rVV10": [-17.4, -15.9, -14.9], "rev-vdW-DF2": [-18.3, -16.6, -15.5], "optB88-vdW": [-18.7, -17.0, -15.8], "HSE06-D3(BJ)": [-16.7, -15.4, -14.4], "ωB97M-V": [-17.1, -15.7, -14.7], "spread": [2.0, 1.6, 1.4]}, "other_reactions": [{"equation": "Ru(C₅H₅)* + H₂ → RuH* + CpH", "no_result": "DFT followed it, but its top, its product or its rate was unsound, so its values are left out. As calculated it wasn't clearly faster than those that are given, though it might be."}]}}, "comparison": {"about": "These are calculated steps on ideal slabs, and no forecast of whether or where a film grows, even where the methods agree. A rule that we built on such steps called 22 of 50 published cases of selective deposition rightly (44%), where always saying “no selectivity” gets 25. What follows comes from the same states as the rates above. The precursor's uptake is how often an empty site gains it for at least a second. Where the bound molecule stays that long, every collision is assumed to count, less any that a calculated saddle before that state turns back. Otherwise it's the collisions times the chance of its likeliest reaction that leaves its central atom there. It has a range where a product can fall back or carry that atom off, or where the whole molecule, if it ignored its neighbours, would fill most sites but leaves within a second, as the further step that uses that state up takes a second or no time. Where r²SCAN+rVV10 has a by-product leave within that second, its calculated exit is the further step, and gives no range.", "log10_of_the_precursor's_uptake_on_Ru(0001)_over_that_on_HfO₂": {"r²SCAN+rVV10": [18.1, 15.3, 13.5], "rev-vdW-DF2": [19.0, 16.1, 14.2], "optB88-vdW": ["0.0 to 16.6", 13.6, 11.9], "spread": [19.0, 2.5, 2.3]}, "at_250_C": "By r²SCAN+rVV10, on Ru(0001) the precursor binds by 2.7 eV and stays, and is assumed to be taken up at every collision, which is an upper limit, as any barrier on its way in is left out. On Ru(0001) its bound state already has a bond far longer than in the gas, and so is partly reacted. On HfO₂ the precursor is taken up by reacting (O–H* + RuCp₂ → O–Ru(C₅H₅)* + CpH), at under 10^-10 s⁻¹. Its calculated uptake is at least tenfold faster on Ru(0001) by all 3 methods."}}